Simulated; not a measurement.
{"material": "amorphous SiO₂/largely crystalline HfO₂ with an oxide layer of 75% V and 25% Ge", "family": "dipole layers between amorphous silica and largely crystalline hafnia", "design": {"dopant": "Ge", "codopant": "V", "share": 75}, "added_cations_1e14_per_cm2": {"Ge": 1.81, "V": 5.44}, "method": "Learned potentials made this structure. NEP89 quenched the two films, and PET-MAD relaxed them, and then, with every mass set to 25 u, melted the middle of the stack at 5000 K, held it at 3200 K for 4.5 ps, cooled it to 1400 K in 9 ps and then to 100 K, and relaxed it. r²SCAN at 500 eV (PAW, Γ point, dipole correction) then relaxed it for up to 12 steps, towards 0.12 eV/Å. Atoms tagged 0 stayed where the potentials put them, and those tagged 2 moved as one body. The undoped stacks' and crystalline oxides' values were calculated beforehand in the DFT code, with the same PAW files. A threshold shift is the vacuum step of a blank, which is the same stack with a layer of HfO₂, less this stack's.", "check_against_measurements": "This method missed its check: for six elements, differences between mean shifts were 0.32 V off, where 0.25 was allowed and predicting no change gives 0.44. That supports a large change's direction, and not its size. The other quantities are unchecked. No measured shift was compared for Ge. No measured shift was compared for V.", "limits": "There is no silicon channel, gate metal or fixed charge, and the layer was put at the interface by hand. The potentials have no explicit long-range electrostatics. PET-MAD's energies favour large dipoles more than r²SCAN's do, so it probably exaggerates differences between layers. The slab's free faces can set its gap. The melt's height is fixed by an assumed volume for each oxide, which the added thickness mostly repeats.", "note": "This is one small glass. Its step scatters from glass to glass by 0.6 to 1.2 V, depending on the layer, so only the mean of many is a prediction. A state's shares are as the DFT code divides it among the atoms, and another division would give other shares.", "zero_of_the_shifts": "The blank only adds HfO₂ to HfO₂, which should shift nothing, yet its vacuum step lies 0.26 ± 0.05 V from that of the stack with no layer, for an unknown cause. So the zero of these shifts is unsure by about that much, and those from the blank were mostly more negative than the measured ones.", "threshold_shift_of_all_cells_V": {"mean": -0.283, "standard_error": 0.065, "cells": 126, "mean_from_the_stack_with_no_layer": -0.012}, "r2SCAN": {"vacuum_step_hafnia_less_silica_eV": -1.72, "slab_gap_eV": 1.894, "highest_filled_state_shares": {"Si": 0.01, "O": 0.94, "Hf": 0.04, "V": 0.01, "Ge": 0.0}, "lowest_empty_state_shares": {"Si": 0.0, "O": 0.24, "Hf": 0.03, "V": 0.73, "Ge": 0.0}, "threshold_shift_V": -0.585, "largest_force_left_eV_per_angstrom": 0.092, "dopants": {"Ge": {"effective_coordination_number": 4.28, "oxygen_bond_angstrom": 1.762, "share_of_its_oxygens_on_Si": 0.44, "share_of_its_oxygens_on_Hf": 0.11}, "V": {"effective_coordination_number": 4.04, "oxygen_bond_angstrom": 1.735, "share_of_its_oxygens_on_Si": 0.24, "share_of_its_oxygens_on_Hf": 0.56}}, "Si_O_Si_bridges": 42, "oxygens_on_one_Si": 12, "O_O_bonds": 0}, "structure_from_the_learned_potentials": {"cell_angstrom": [10.5, 10.5, 30.0], "elements": "Si O Si Si Si O O Si O O Si O O O O O Si O Si O O O O Si O Si Si O O O O Si O O O Si Si Si O O O Si Si Si Si O Si O O O O O O Si O O Si O O O O O O O O O Si O O Si O O Hf Hf O O O O Hf O Hf O O O O O O O Hf O O O O Hf Hf O O O Hf Hf O O Hf Hf O O O Hf O O O O O O O Hf Hf O Hf O O O O O O O O Hf O Hf O Hf Hf O O Hf O Hf O Hf O Hf Hf O V O Ge O O O O O O O O V O V O O V O O O V Ge O O V O O", "tags": "000101000001100001110101011000110100001110110110101011000011010011101011212221211122111211212222122122212211221122212211112211121211211221221111111111111111111111111111111", "positions_angstrom": [[4.517, 4.554, 6.328], [3.075, 4.313, 7.022], [4.161, 9.939, 6.346], [7.742, 8.582, 13.062], [8.043, 7.101, 6.411], [3.783, 4.706, 11.287], [4.951, 3.144, 5.672], [3.866, 0.668, 8.826], [1.1, 3.578, 8.689], [8.564, 9.489, 8.777], [5.426, 1.963, 6.689], [2.167, 10.36, 11.57], [9.044, 4.573, 12.958], [9.339, 2.092, 8.417], [1.422, 2.11, 6.581], [8.844, 5.83, 5.815], [1.598, 0.598, 7.162], [7.958, 9.785, 16.92], [3.504, 0.766, 11.572], [8.208, 8.836, 11.479], [9.036, 8.365, 6.473], [4.78, 6.947, 12.431], [6.899, 2.22, 7.254], [7.607, 5.319, 13.231], [2.257, 0.732, 8.64], [3.414, 7.311, 13.251], [9.265, 9.293, 10.293], [7.51, 6.721, 7.909], [4.508, 1.939, 8.043], [8.569, 0.456, 6.52], [2.216, 7.298, 12.112], [0.687, 7.686, 11.691], [5.689, 4.797, 7.435], [3.0, 3.174, 13.496], [2.621, 10.382, 6.126], [6.006, 6.187, 8.208], [9.541, 4.578, 6.53], [8.461, 1.982, 7.035], [4.414, 0.387, 10.305], [5.675, 6.149, 9.771], [0.066, 8.25, 10.255], [9.264, 9.726, 7.31], [2.789, 3.653, 11.934], [5.196, 0.918, 16.663], [1.624, 3.633, 7.136], [2.095, 2.5, 18.971], [0.615, 10.468, 12.036], [5.227, 0.574, 5.874], [3.699, 8.793, 13.826], [0.638, 4.596, 6.271], [1.225, 4.099, 12.005], [5.017, 7.252, 7.487], [9.997, 0.164, 10.858], [4.901, 9.882, 13.884], [9.304, 4.631, 8.164], [4.519, 5.859, 5.337], [5.155, 7.275, 5.86], [0.322, 10.137, 7.354], [8.681, 9.301, 14.2], [4.378, 0.606, 12.914], [6.736, 7.377, 5.476], [3.252, 7.222, 17.337], [4.384, 8.617, 5.439], [4.37, 9.854, 7.985], [0.36, 8.971, 12.676], [9.686, 3.816, 10.574], [10.21, 4.695, 11.835], [8.979, 3.137, 6.014], [6.318, 1.982, 16.028], [10.008, 3.449, 9.049], [2.993, 2.256, 11.168], [10.377, 6.294, 11.759], [3.635, 2.902, 23.142], [1.869, 6.531, 20.525], [8.878, 1.492, 22.657], [3.637, 1.53, 24.617], [1.887, 4.02, 22.84], [3.657, 0.084, 20.111], [0.136, 2.906, 23.138], [7.093, 2.594, 21.024], [5.3, 1.3, 20.46], [0.543, 1.303, 12.972], [5.383, 1.492, 22.656], [3.632, 6.79, 24.588], [0.414, 3.221, 17.34], [0.181, 10.431, 21.115], [7.092, 4.189, 17.287], [1.89, 9.277, 22.828], [5.398, 6.68, 20.472], [6.993, 0.148, 20.337], [7.135, 4.351, 24.661], [0.089, 5.367, 20.812], [3.632, 4.348, 24.663], [0.138, 8.16, 23.108], [5.383, 5.498, 24.226], [8.884, 4.017, 22.846], [1.922, 1.496, 15.233], [3.641, 9.586, 24.646], [8.888, 0.236, 24.234], [1.942, 1.133, 17.261], [5.383, 4.018, 22.85], [0.137, 4.351, 24.655], [7.138, 8.157, 23.113], [3.694, 4.116, 19.1], [0.134, 6.79, 24.58], [5.381, 6.745, 22.634], [3.609, 2.568, 21.021], [8.914, 6.589, 20.53], [5.392, 9.275, 22.831], [1.887, 6.75, 22.63], [3.609, 7.872, 20.882], [3.565, 4.611, 17.0], [7.132, 1.532, 24.618], [0.139, 9.588, 24.646], [0.137, 1.531, 24.608], [8.786, 1.341, 20.552], [3.639, 8.158, 23.11], [7.132, 6.791, 24.589], [7.038, 3.964, 19.321], [3.637, 5.388, 20.702], [8.874, 3.016, 15.673], [9.166, 5.416, 18.7], [8.879, 6.747, 22.631], [7.142, 9.587, 24.652], [1.573, 8.175, 19.227], [3.852, 1.759, 16.992], [10.484, 0.135, 16.269], [1.887, 5.498, 24.219], [7.196, 7.928, 20.873], [7.132, 2.904, 23.143], [0.206, 2.53, 20.909], [7.182, 9.244, 18.825], [8.885, 5.498, 24.221], [0.053, 7.937, 21.033], [7.247, 5.393, 20.698], [5.39, 0.236, 24.235], [1.891, 1.494, 22.655], [0.2, 3.888, 19.304], [8.887, 9.275, 22.829], [1.89, 0.236, 24.232], [1.16, 0.144, 18.966], [1.975, 1.252, 20.575], [3.469, 8.879, 18.753], [9.128, 5.55, 16.056], [7.267, 3.434, 15.831], [5.406, 5.286, 18.994], [5.23, 5.673, 11.358], [5.369, 2.756, 19.114], [5.073, 10.387, 15.394], [6.271, 9.249, 13.274], [7.732, 6.95, 13.314], [2.88, 9.927, 17.242], [8.819, 2.821, 19.199], [5.404, 8.179, 19.012], [6.646, 4.897, 11.978], [1.475, 2.425, 13.991], [1.146, 5.638, 16.313], [0.081, 9.381, 19.736], [9.138, 10.318, 19.201], [1.832, 5.109, 19.032], [2.834, 5.964, 16.305], [5.702, 0.129, 18.022], [0.546, 3.716, 14.54], [3.177, 6.321, 14.523], [9.279, 9.542, 15.91], [10.355, 4.27, 16.08], [9.886, 8.019, 16.494], [9.122, 7.967, 18.99], [8.932, 6.735, 17.36], [7.386, 7.173, 17.341], [6.914, 4.606, 14.524]]}, "structure_after_r2SCAN": {"cell_angstrom": [10.5, 10.5, 30.0], "elements": "Si O Si Si Si O O Si O O Si O O O O O Si O Si O O O O Si O Si Si O O O O Si O O O Si Si Si O O O Si Si Si Si O Si O O O O O O Si O O Si O O O O O O O O O Si O O Si O O Hf Hf O O O O Hf O Hf O O O O O O O Hf O O O O Hf Hf O O O Hf Hf O O Hf Hf O O O Hf O O O O O O O Hf Hf O Hf O O O O O O O O Hf O Hf O Hf Hf O O Hf O Hf O Hf O Hf Hf O V O Ge O O O O O O O O V O V O O V O O O V Ge O O V O O", "tags": "000101000001100001110101011000110100001110110110101011000011010011101011212221211122111211212222122122212211221122212211112211121211211221221111111111111111111111111111111", "positions_angstrom": [[4.517, 4.554, 6.328], [3.075, 4.313, 7.022], [4.161, 9.939, 6.346], [7.583, 8.539, 12.994], [8.043, 7.101, 6.411], [3.671, 4.668, 11.152], [4.951, 3.144, 5.672], [3.866, 0.668, 8.826], [1.1, 3.578, 8.689], [8.564, 9.489, 8.777], [5.426, 1.963, 6.689], [2.096, 10.303, 11.486], [8.884, 4.543, 12.917], [9.339, 2.092, 8.417], [1.422, 2.11, 6.581], [8.844, 5.83, 5.815], [1.598, 0.598, 7.162], [7.768, 9.761, 16.845], [3.403, 0.752, 11.544], [8.11, 8.805, 11.441], [9.036, 8.365, 6.473], [4.656, 6.857, 12.413], [6.899, 2.22, 7.254], [7.441, 5.279, 13.153], [2.257, 0.732, 8.64], [3.286, 7.256, 13.197], [9.197, 9.266, 10.291], [7.51, 6.721, 7.909], [4.508, 1.939, 8.043], [8.569, 0.456, 6.52], [2.103, 7.229, 12.055], [0.578, 7.657, 11.694], [5.689, 4.797, 7.435], [2.896, 3.234, 13.446], [2.621, 10.382, 6.126], [6.006, 6.187, 8.208], [9.541, 4.578, 6.53], [8.461, 1.982, 7.035], [4.386, 0.42, 10.317], [5.636, 6.199, 9.76], [-0.014, 8.215, 10.252], [9.264, 9.726, 7.31], [2.674, 3.658, 11.868], [4.992, 0.86, 16.572], [1.624, 3.633, 7.136], [1.826, 2.422, 18.843], [0.563, 10.436, 11.998], [5.227, 0.574, 5.874], [3.552, 8.746, 13.74], [0.638, 4.596, 6.271], [1.121, 4.121, 11.964], [5.017, 7.252, 7.487], [9.924, 0.133, 10.849], [4.753, 9.829, 13.821], [9.304, 4.631, 8.164], [4.519, 5.859, 5.337], [5.155, 7.275, 5.86], [0.322, 10.137, 7.354], [8.521, 9.245, 14.138], [4.23, 0.597, 12.915], [6.736, 7.377, 5.476], [3.007, 7.133, 17.288], [4.384, 8.617, 5.439], [4.37, 9.854, 7.985], [0.297, 8.957, 12.673], [9.613, 3.802, 10.559], [10.087, 4.692, 11.832], [8.979, 3.137, 6.014], [6.087, 1.928, 15.902], [10.008, 3.449, 9.049], [2.847, 2.228, 11.158], [10.226, 6.293, 11.8], [3.355, 2.814, 23.026], [1.593, 6.441, 20.411], [8.598, 1.403, 22.54], [3.357, 1.442, 24.5], [1.608, 3.932, 22.724], [3.388, 0.02, 19.982], [-0.144, 2.817, 23.021], [6.812, 2.531, 20.91], [5.024, 1.235, 20.347], [0.509, 1.289, 12.902], [5.104, 1.403, 22.54], [3.353, 6.702, 24.471], [0.118, 3.212, 17.233], [-0.058, 10.325, 21.041], [6.861, 4.127, 17.164], [1.61, 9.189, 22.712], [5.127, 6.601, 20.347], [6.717, 0.085, 20.255], [6.856, 4.262, 24.544], [-0.199, 5.286, 20.696], [3.352, 4.26, 24.546], [-0.141, 8.072, 22.992], [5.104, 5.41, 24.11], [8.604, 3.929, 22.729], [1.766, 1.577, 15.184], [3.361, 9.498, 24.53], [8.608, 0.147, 24.118], [1.704, 1.033, 17.159], [5.103, 3.93, 22.734], [-0.142, 4.262, 24.539], [6.858, 8.068, 22.996], [3.417, 4.041, 18.967], [-0.145, 6.702, 24.464], [5.101, 6.657, 22.518], [3.326, 2.485, 20.909], [8.624, 6.509, 20.414], [5.113, 9.186, 22.715], [1.608, 6.662, 22.514], [3.336, 7.791, 20.762], [3.302, 4.523, 16.884], [6.853, 1.444, 24.501], [-0.14, 9.5, 24.53], [-0.142, 1.443, 24.491], [8.495, 1.283, 20.45], [3.36, 8.069, 22.994], [6.853, 6.702, 24.472], [6.76, 3.902, 19.2], [3.367, 5.314, 20.572], [8.642, 2.985, 15.521], [8.847, 5.352, 18.595], [8.6, 6.658, 22.514], [6.862, 9.499, 24.535], [1.301, 8.107, 19.144], [3.635, 1.663, 16.914], [10.319, 0.098, 16.172], [1.607, 5.41, 24.102], [6.93, 7.858, 20.757], [6.853, 2.816, 23.027], [-0.069, 2.442, 20.787], [6.917, 9.199, 18.73], [8.605, 5.41, 24.105], [-0.236, 7.854, 20.918], [6.957, 5.322, 20.59], [5.111, 0.148, 24.119], [1.611, 1.406, 22.538], [-0.09, 3.819, 19.188], [8.608, 9.187, 22.713], [1.611, 0.148, 24.116], [0.876, 0.067, 18.862], [1.701, 1.18, 20.458], [3.206, 8.799, 18.658], [8.892, 5.524, 15.944], [7.032, 3.38, 15.703], [5.134, 5.22, 18.863], [5.115, 5.631, 11.293], [5.1, 2.695, 19.006], [4.912, 10.276, 15.35], [6.116, 9.218, 13.182], [7.548, 6.909, 13.233], [2.624, 9.832, 17.139], [8.535, 2.745, 19.089], [5.152, 8.118, 18.905], [6.521, 4.826, 11.885], [1.363, 2.469, 13.911], [0.92, 5.597, 16.193], [-0.184, 9.304, 19.658], [8.86, 10.238, 19.152], [1.55, 5.035, 18.924], [2.601, 5.905, 16.214], [5.501, 0.095, 17.941], [0.358, 3.729, 14.421], [3.01, 6.279, 14.469], [9.09, 9.508, 15.841], [10.112, 4.241, 15.945], [9.661, 7.98, 16.428], [8.841, 7.889, 18.869], [8.654, 6.695, 17.252], [7.114, 7.127, 17.168], [6.695, 4.58, 14.426]]}, "run_times": ["melt and quench of 2 cells with the learned potential PET-MAD, 64 runs (171 atoms): 2,425 to 5,981 s each on 4 vCPUs (AMD EPYC, Intel Xeon).", "r²SCAN relaxation, 128 runs (171 atoms): 120 to 1,253 s each on 16 vCPUs (AMD EPYC, Intel Xeon).", "HSE06 single point, 4 runs (171 atoms): 640 to 1,909 s each on 16 vCPUs (AMD EPYC, Intel Xeon)."]}